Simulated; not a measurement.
{"formula": "LaPtSn", "space_group": "P-62m", "property": "electron–phonon coupling and superconductivity", "method": {"name": "Harmonic phonons and their coupling to the electrons by linear response in r²SCAN, without spin–orbit coupling, and then the isotropic Eliashberg equations, with an assumed μ* of 0.13, the conventional value (arXiv:cond-mat/9604124), which we take at the phonons' root mean square energy", "program": "dft", "known_error": "In our tests on 39 superconductors it gave 0.3 to 5.5 times the measured transition temperature, and typically 1.3 times, on 20 its λ was typically 1.5 times the value inferred from experiment, and a few metals that hardly superconduct, or don't, got transitions of up to 12 K."}, "notes": ["The mesh of phonons stands for a supercell 13 Å wide. The electrons' smearing of 0.4 eV, with which the phonons were calculated, can hide a weak charge-density wave. For the sums over the Fermi surface, the phonons and their coupling were interpolated onto a much denser mesh.", "Spin–orbit coupling is left out, which may matter with Pt.", "A transition temperature of zero means that none was found down to 0.1 K."], "caution": "Some of these results are doubtful; see the notes after them.", "structure": {"cell": {"a": 7.691, "c": 4.203}, "sites": [["La", "3f", 0.4144, 0, 0], ["Pt", "1a", 0, 0, 0], ["Pt", "2d", "1/3", "2/3", 0.5], ["Sn", "3g", 0.7522, 0, 0.5]], "relaxed_in": "r²SCAN", "starting_structure": "a calculated one from the Materials Project"}, "values": {"electron_phonon_coupling_lambda": 0.18, "lambda_by_the_element_that_moves": {"La": 0.05, "Pt": 0.09, "Sn": 0.04}, "three_lowest_branches_share_of_lambda_percent": 23, "most_strongly_coupled_share_of_the_zone_that_gives_half_of_lambda_percent": 31, "superconducting_temperature_K": 0.0, "superconducting_temperature_at_other_mu_star_K": {"0.10": 0, "0.16": 0}, "superconducting_temperature_anisotropic_K": 0.0, "sommerfeld_coefficient_with_phonon_enhancement_mJ_per_K2_per_mol_of_formula_units": 2.1, "states_of_both_spins_at_fermi_level_per_eV_per_atom": 0.25, "plasma_energy_eV": 2.1, "root_mean_square_fermi_speed_1e6_m_per_s": 0.39, "coupling_weighted_logarithmic_mean_phonon_energy_meV": 9.6, "coupling_weighted_root_mean_square_phonon_energy_meV": 11, "lambda_times_mean_square_phonon_energy_meV2": 21, "phonon_energy_below_which_half_of_lambda_lies_meV": 9.3, "highest_phonon_energy_meV": 21}, "ground_state": {"method": "r²SCAN", "program": "dft", "energy_above_hull_meV_per_atom": 0, "magnetic_order": "none"}, "notes_on_the_results": {"notes": ["The density of states is averaged over much less than 0.1 eV, and a mean over that range differs from it.", "With an eighth of the points on the mesh for the Fermi surface, λ comes out 5% higher. The full mesh's density of states is within 3% of the converged one. The phonons' own mesh wasn't refined. At q = (0, 0, 0.5) and q = (0.5, 0, 0.5) in the reciprocal axes of the cell that is given, where a distortion would double the primitive cell, the phonons are merely interpolated, so an instability there could be missed."]}, "run_times": {"this_property": ["r²SCAN single point, 2 runs (9 atoms): 8 s (54 k-points) and 36 s (588 k-points) on 4 vCPUs (AMD EPYC).", "r²SCAN relaxation (9 atoms, 225 k-points, 2 steps): 22 s on 4 vCPUs (AMD EPYC).", "r²SCAN DFPT electron–phonon coupling with its ground state, Boltzmann resistivity and Eliashberg equations (9 atoms, 324 k-points, 12-point q-mesh, 6,144-point fine k- and q-mesh): 2.0 h on 60 vCPUs (Intel Xeon).", "Together these used 117 vCPU-hours."]}}